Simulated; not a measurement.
{"formula": "SiS2", "space_group": "Ibam", "property": "the cohesive energy, and the share of it that comes from correlation", "method": {"name": "AFQMC on cohesion, starting from the crystal as relaxed in r²SCAN+rVV10", "program": "Our DFT code; VASP 6.6.1", "as_run": ["Our DFT code calculated the energy by auxiliary-field quantum Monte Carlo (AFQMC) for the structure that r²SCAN+rVV10 relaxed, in a supercell of 6 atoms at one k-point, with a basis made from PBEsol's orbitals. VASP carried it to the infinite crystal by the random-phase approximation (RPA) on Hartree–Fock orbitals."], "by_quantity": ["cohesive energy: AFQMC"], "in_general": "Auxiliary-field quantum Monte Carlo (AFQMC), without a constraint, in a supercell of up to 168 electrons, carried to the infinite crystal by Hartree–Fock and the random-phase approximation (RPA). It leaves out vibrations and spin–orbit coupling. Our DFT code does the random walk, with harder atomic datasets than a ground state's, at their own cutoff. VASP gives Hartree–Fock and the RPA. Our own scripts choose the supercells, extrapolate in the basis and the k-mesh, and add the parts.", "caveats": ["The error is judged from tests against measurements, the walk's noise and the supercell's shape."]}, "notes": ["Our DFT code calculated the energy by auxiliary-field quantum Monte Carlo (AFQMC) for the structure that r²SCAN+rVV10 relaxed, in a supercell of 6 atoms at one k-point, with a basis made from PBEsol's orbitals. VASP carried it to the infinite crystal by the random-phase approximation (RPA) on Hartree–Fock orbitals."], "caution": "Some of these results are doubtful; see the notes after them.", "values": {"cohesive_energy_by_AFQMC_in_eV_per_atom": 4.37, "correction_by_AFQMC_to_the_cohesive_energy_in_eV_per_atom": -0.03, "share_of_the_cohesive_energy_that_comes_from_correlation_in_%": 39}, "structure": {"cell": {"a": 5.537, "b": 9.543, "c": 5.524}, "sites": [["Si", "4a", 0, 0, 0.25], ["S", "8j", 0.211, 0.1184, 0]], "relaxed_in": "r²SCAN+rVV10", "starting_structure": "a measured one from the Crystallography Open Database"}, "notes_on_the_results": {"notes": ["Cohesive energy by AFQMC: 4.37 ± 0.06 eV per atom, from free atoms that are calculated in the same way, without zero-point motion.", "r²SCAN+rVV10 itself gives 4.40 eV per atom, so the correction by AFQMC is −0.03 ± 0.06.", "That correction is no more than its error, so it doesn't settle whether the two methods disagree.", "On the same structure, Hartree–Fock gives 2.66 eV per atom, and with the RPA's correlation on its orbitals it gives 3.99. The walk adds 0.38 to that, since at a complete basis the RPA overstates the free atoms' correlation more than the crystal's. So correlation gives 39 ± 1% of the cohesive energy.", "The error is judged from tests against measurements, the walk's noise and the supercell's shape. Much of it cancels between two forms of one formula, whose corrections have differed by about 0.02 eV per atom in our runs. The walk had 104 orbitals, and was carried to a complete basis by walking with more for each electron in the same cell."], "on_the_method": {"uncertainty_of_the_calculation": {"cohesive energy": "0.06 eV per atom"}}}, "run_times": {"this_calculation": ["Our DFT code, PBEsol ground state (6 atoms, 3×3×3 k-mesh): 1 s on 4 vCPUs (AMD EPYC).", "Our DFT code, free-projection AFQMC energy with its PBEsol orbitals, 2 runs (6 atoms, 1 k-point, 32 correlated electrons): 2.2 min (104 orbitals, statistical error of 1.1 meV per atom) and 6.5 min (192 orbitals, statistical error of 1.5 meV per atom) on 16 vCPUs (Intel Xeon).", "Our DFT code, free-projection AFQMC energy with its PBEsol orbitals (6 atoms, 1 k-point, 32 correlated electrons, 368 orbitals, statistical error of 1.2 meV per atom): 22 min on 32 vCPUs (Intel Xeon)."]}}